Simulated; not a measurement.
{"material": "amorphous Al₂O₃", "defect": "Yb in place of Al", "method": "These results are calculated by density functional theory, in the hybrid HSE06 unless a key names another functional. The film is modelled by 6 periodic cells, with no surface, which were chosen from 8 for a low energy and a wide gap. First the learned potential PET-MAD-S 1.6 quenched them from the melt at about 60 K/ps, with springs to keep hot anions from pairing. r²SCAN then aged each by keeping whichever of over 100 local disturbances lowered it, and r²SCAN+rVV10 relaxed it to zero stress. Plain r²SCAN then relaxed its atoms once more. Each site is a random Al atom of a cell. The film only relaxes about the defect, and isn't melted or annealed with it, so an impurity that was there during growth may be bonded otherwise. Our plane-wave PAW DFT code relaxed each charge at fixed volume and spin, first in r²SCAN (500 eV) from distorted starts and from the neighbouring charges' structures, and then in HSE06 (450 eV) from the best of those, at the k-point (¼, ¼, ¼), with Γ too for the band edges. Spin–orbit coupling and zero-point motion are left out. Charged cells have Kumagai and Oba's correction, and vertical levels that of Gake et al., both in our own code, with the film's dielectric constants from perturbation theory in r²SCAN, at Γ in one to three of its cells.", "known_error": "In our tests, mostly on vacancies, H and main-group guests in oxides and nitrides, a site's thermodynamic level in HSE06 moved by 0.05 eV in VASP at the same structures (root mean square), by 0.2 in a cell four times as large, and by 0.2 with 60% more starts, which moved a mean of six sites by 0.1. Most hardly moved, and a few by 1 eV or more. Those starts moved HSE06's vertical levels by 0.4 eV, and formation energies in both HSE06 and r²SCAN by 0.2, apart from two sites in Si₃N₄. Where we compared them, HSE06's gaps of such cells lay from about 1.5 eV under measured ones (SiO₂ and AlN) to about 1 over (Nb₂O₅), so whether a level near an edge is in a real film's gap isn't settled.", "check_against_measurements": "In HSE06, eleven vertical levels in amorphous oxides were 0.9 eV from measured absorption, photoemission and detrapping energies (root mean square), which misses our bar of 0.6, though an absorption also has the attraction that these leave out. The error in a change was 1.2 eV, against 2.1 for predicting none. HSE06's thermodynamic levels in two silicate glasses failed against redox potentials in melts: under 80% of pairs were in order, and changes were worse than predicting none. A melt compensates each charge and these cells don't, and the errors follow the defect's charge, by about 1 eV for each unit.", "warnings": ["Where a relaxed state has an unpaired hole on the film's anions, its spin was only tried parallel to the 4f shell's."], "definitions": "A level is the Fermi level at which two relaxed charges are equal in energy, whatever barrier lies between them. A vertical level keeps the atoms of its first charge, and has no attraction between electron and hole. Each method's edges are its own highest filled and lowest empty levels of the same cell with nothing added. They can be tail states, and they and the film's own traps can lie on the miscoordinated atoms that a fast quench leaves. U is the level at which a charge gains an electron less that at which it loses one. It is given only at sites where every carrier is on or beside the defect, and the spin on the Yb changes in both steps with no bond between anions made or broken, so its mean needn't be the difference of the mean levels. A carrier counts as spread if under about half of it lies in a sphere of 15 atoms' volume. So small a cell can't hold a shallow, hydrogen-like state. A state with no unpaired electron is spin-restricted. Each method has its own state of each charge, which is the lowest that it found, except that one with a spread carrier has to be 0.7 eV lower to count, and one with a carrier trapped elsewhere 0.5 eV. Charges that weren't tried can be lower, as the film itself can trap further carriers. A bond is any contact within 0.45 Å of the covalent radii's sum that no third atom bridges at over 80°. Formation energies have the Fermi level at the method's own valence edge, and exchange atoms with fcc Yb and fcc Al. They leave out what the glass itself gained, where undoing the defect shows a gain. If the Yb held all the change, its formal valence would be the charge plus 3. An atom's spin or share is that in its Voronoi cell.", "charges_tried": ["+1", "0", "−1"], "site": "3 of 6", "place_angstrom": [4.91, 2.13, 0.48], "bonds_of_the_Al_that_was_there_in_r2scan": "O at 1.79, O at 1.81, O at 1.84, O at 1.85, O at 1.99 Å", "the_host_cells_atoms_by_number_of_bonds_in_r2scan": {"Al": {"4": 24, "5": 19, "6": 1}, "O": {"2": 4, "3": 59, "4": 3}}, "structure_before_relaxing_made_from_the_r2scan_host": {"lattice_angstrom": [[10.36, -0.039, 0.271], [-0.034, 10.699, -0.003], [0.277, 0.0, 10.578]], "positions_angstrom": {"Al1": [6.64, 3.49, 2.89], "Al2": [4.87, 0.6, 7.61], "Al3": [2.27, 4.06, 1.76], "Al4": [3.29, 3.56, 9.6], "Al5": [0.26, 8.84, 6.88], "Al6": [3.86, 2.22, 3.16], "Al7": [3.17, 7.87, 3.93], "Al8": [5.97, -0.2, 2.23], "Al9": [10.06, 8.43, 10.14], "Al10": [8.07, 2.17, 9.55], "Al11": [4.71, -0.04, 4.65], "Al12": [8.14, 10.13, 8.16], "Al13": [0.46, 6.26, 5.13], "Al14": [3.46, 5.35, 4.43], "Al15": [5.37, 5.02, 0.51], "Al16": [1.55, 4.8, 7.58], "Al17": [7.13, 4.72, 5.48], "Al18": [10.1, 0.79, 10.67], "Al19": [1.89, 7.46, 0.78], "Al20": [8.29, 7.27, 4.02], "Al21": [7.85, 9.95, 4.78], "Al22": [5.95, 6.98, 3.01], "Al23": [2.87, 0.37, 9.79], "Al24": [0.23, 5.87, 2.11], "Al25": [1.54, 1.74, 7.71], "Al26": [2.73, 7.64, 8.69], "Al27": [7.89, 6.03, 0.9], "Al28": [6.01, 8.45, 6.64], "Al29": [8.56, 1.35, 2.71], "Al30": [9.77, 3.57, 4.16], "Al31": [2.48, 9.98, 6.29], "Al32": [5.62, 10.11, 9.77], "Al33": [0.95, 1.42, 2.79], "Al34": [4.57, 7.96, 0.97], "Al35": [2.71, 10.08, 2.18], "Al36": [9.54, 3.67, 7.27], "Al37": [4.51, 5.61, 7.4], "Al38": [10.14, 9.27, 2.44], "Al39": [4.81, 3.06, 5.75], "Al40": [7.15, 7.49, 9.43], "Al41": [9.93, 0.85, 5.75], "Al42": [10.46, 4.06, 10.46], "Al43": [6.22, 3.58, 8.28], "O44": [9.73, 6.1, 3.99], "O45": [8.01, 3.18, 8.09], "O46": [0.76, 10.31, 5.93], "O47": [9.71, 9.16, 8.56], "O48": [5.12, 10.07, 6.33], "O49": [7.03, 6.0, 4.34], "O50": [5.39, 2.39, 2.24], "O51": [5.5, 8.72, 2.36], "O52": [8.98, 8.91, 3.73], "O53": [2.1, 6.56, 4.51], "O54": [1.24, 0.91, 9.28], "O55": [1.8, 3.81, 10.6], "O56": [6.08, 3.57, 4.6], "O57": [1.96, 5.85, 1.54], "O58": [8.75, 4.0, 5.64], "O59": [3.99, 3.88, 0.65], "O60": [2.33, 10.07, 0.54], "O61": [8.89, 0.64, 4.27], "O62": [9.52, 5.29, 1.0], "O63": [4.83, 7.33, 7.3], "O64": [8.72, 0.54, 9.47], "O65": [9.81, 9.76, 0.74], "O66": [3.24, 9.4, 4.8], "O67": [7.5, 0.5, 1.72], "O68": [6.82, 5.84, 10.0], "O69": [4.52, 6.76, 4.11], "O70": [0.61, 4.18, 2.72], "O71": [6.48, 0.24, 8.48], "O72": [6.27, 4.9, 6.99], "O73": [6.35, -0.06, 4.04], "O74": [3.4, 4.04, 3.31], "O75": [10.36, 2.04, 7.15], "O76": [5.26, 6.37, 12.15], "O77": [8.5, 10.51, 6.46], "O78": [2.94, 0.8, 7.09], "O79": [3.82, 1.87, 9.85], "O80": [7.62, 7.09, 2.31], "O81": [2.41, 2.12, 2.14], "O82": [4.13, 1.72, 4.85], "O83": [1.13, 10.33, 2.92], "O84": [2.72, 6.01, 7.96], "O85": [10.08, 7.45, 6.29], "O86": [6.79, 4.61, 1.56], "O87": [3.88, 4.59, 5.97], "O88": [6.04, 8.53, 10.32], "O89": [5.19, 0.34, 0.63], "O90": [4.09, 0.24, 2.92], "O91": [7.08, 8.35, 5.21], "O92": [0.41, 2.14, 4.32], "O93": [2.04, 8.68, 7.39], "O94": [2.98, 8.29, 2.2], "O95": [10.09, 1.34, 1.84], "O96": [8.33, 3.04, 3.17], "O97": [6.45, 2.78, 9.97], "O98": [4.09, 10.17, 8.88], "O99": [7.21, 8.49, 7.98], "O100": [10.36, 4.52, 8.72], "O101": [8.67, 7.4, 10.3], "O102": [3.35, 7.56, -0.3], "O103": [0.7, 4.76, 6.04], "O104": [5.34, 2.32, 7.24], "O105": [2.33, 3.29, 8.04], "O106": [1.25, 7.65, 9.76], "O107": [4.68, 4.48, 8.83], "O108": [9.48, 2.62, 10.47], "O109": [10.73, 7.66, 2.03], "Yb110": [4.91, 2.13, 0.48]}}, "gap_in_hse06_ev": 5.53, "gap_in_r2scan_ev": 4.41, "levels": [{"charges": "+1/0", "above_valence_edge_in_hse06_ev": 0.94, "below_conduction_edge_in_hse06_ev": 4.59, "above_valence_edge_in_r2scan_ev": 0.13, "notes_on_hse06": ["Here a carrier lies mainly on the film's atoms beyond the defect's first neighbours at charge +1, in a trap that the film has anyway or that the defect made."]}, {"charges": "0/−1", "above_valence_edge_in_hse06_ev": 4.41, "below_conduction_edge_in_hse06_ev": 1.11, "above_valence_edge_in_r2scan_ev": 3.11}], "vertical_levels": [{"from_charge": "0", "to_charge": "−1", "above_valence_edge_in_hse06_ev": 5.65, "below_conduction_edge_in_hse06_ev": -0.12, "notes_on_hse06": ["Here it lies within the conduction band."]}, {"from_charge": "−1", "to_charge": "0", "above_valence_edge_in_hse06_ev": 3.13, "below_conduction_edge_in_hse06_ev": 2.4}], "states_in_hse06": [{"charge": "+1", "unpaired_electrons": 2, "carriers": "some trapped elsewhere in the film", "lowest_of_the_charges_tried_at_fermi_levels": "below 0.94 eV", "formation_energy_in_r2scan_ev": 0.05, "correction_included_in_hse06_ev": 0.5, "bonds_of_the_added_Yb": "O at 2.08, O at 2.17, O at 2.29, O at 2.29, O at 2.41, O at 2.42, O at 2.46 Å", "atoms_with_most_spin": [{"atom": "Yb110", "spin": 0.99}, {"atom": "O80", "spin": 0.86, "from_the_added_atom_angstrom": 6.0, "bonds": "Al at 1.83, Al at 1.88 Å"}], "other_minima": [{"uncorrected_energy_over_this_in_hse06_ev": 0.96, "unpaired_electrons": 2, "carriers": "on or beside the defect"}], "unpaired_electrons_tried_in_either_method": [2], "starts": {"HSE06": 3, "r²SCAN": 9}, "largest_force_ev_per_angstrom": 0.035, "relaxed_positions_of_atoms_that_moved_over_0.15_angstrom": {"Al2": [4.74, 0.86, 7.84], "Al8": [5.75, -0.42, 2.45], "Al10": [8.24, 2.31, 9.35], "Al11": [4.67, 0.08, 4.87], "Al20": [8.55, 7.44, 4.59], "Al22": [6.01, 6.86, 3.1], "Al23": [2.63, 0.21, 9.67], "Al26": [2.84, 7.83, 8.69], "Al27": [7.9, 5.8, 0.71], "Al28": [5.96, 8.62, 6.79], "Al29": [8.32, 1.24, 2.69], "Al30": [9.71, 3.47, 4.04], "Al32": [5.16, 9.63, 9.8], "Al33": [0.87, 1.3, 2.72], "Al34": [4.57, 7.87, 1.15], "Al35": [2.79, 10.14, 2.02], "Al36": [9.67, 3.8, 7.15], "Al43": [6.32, 3.76, 8.25], "O45": [8.12, 3.34, 7.93], "O48": [5.19, 10.29, 6.57], "O49": [7.22, 6.18, 4.34], "O50": [5.32, 2.42, 2.46], "O51": [5.6, 8.52, 2.56], "O54": [1.08, 0.86, 9.14], "O56": [6.09, 3.77, 4.63], "O58": [8.83, 4.11, 5.53], "O60": [1.9, 10.26, 0.57], "O61": [8.74, 0.67, 4.3], "O63": [4.83, 7.45, 7.44], "O65": [9.59, 9.7, 0.69], "O66": [3.38, 9.39, 4.99], "O67": [7.02, 0.6, 1.69], "O71": [5.94, 0.31, 9.06], "O72": [6.33, 5.08, 6.99], "O73": [6.27, -0.14, 4.16], "O76": [5.27, 6.24, 12.25], "O79": [3.76, 1.63, 9.5], "O80": [7.64, 6.9, 2.15], "O82": [4.11, 1.83, 4.96], "O85": [9.84, 7.52, 6.03], "O88": [6.07, 8.32, 10.47], "O89": [4.56, -0.47, 0.89], "O90": [4.04, 0.25, 3.1], "O91": [7.17, 8.42, 5.51], "O93": [1.88, 8.53, 7.22], "O95": [9.88, 1.16, 1.85], "O97": [6.67, 2.94, 9.84], "O98": [3.62, 9.63, 8.89], "O99": [7.11, 8.67, 8.18], "O101": [8.7, 7.26, 10.25], "O103": [0.74, 4.91, 6.11], "O104": [5.44, 2.44, 7.26], "Yb110": [5.22, 1.68, 0.42]}}, {"charge": "0", "unpaired_electrons": 1, "carriers": "on or beside the defect", "lowest_of_the_charges_tried_at_fermi_levels": "above 0.94 eV and below 4.41 eV", "formation_energy_in_r2scan_ev": 0.17, "bonds_of_the_added_Yb": "O at 2.09, O at 2.17, O at 2.28, O at 2.30, O at 2.40, O at 2.41, O at 2.45 Å", "atoms_with_most_spin": [{"atom": "Yb110", "spin": 0.99}], "unpaired_electrons_tried_in_either_method": [1], "starts": {"HSE06": 1, "r²SCAN": 13}, "largest_force_ev_per_angstrom": 0.044, "relaxed_positions_of_atoms_that_moved_over_0.15_angstrom": {"Al2": [4.71, 0.87, 7.87], "Al8": [5.76, -0.42, 2.45], "Al10": [8.21, 2.31, 9.34], "Al11": [4.71, 0.08, 4.86], "Al12": [8.27, 10.05, 8.19], "Al17": [7.18, 4.86, 5.54], "Al20": [8.42, 7.22, 3.82], "Al22": [5.98, 6.84, 3.06], "Al23": [2.64, 0.22, 9.67], "Al26": [2.92, 7.85, 8.66], "Al28": [5.91, 8.64, 6.79], "Al29": [8.31, 1.23, 2.71], "Al32": [5.22, 9.68, 9.81], "Al33": [0.85, 1.33, 2.71], "Al34": [4.58, 7.91, 1.13], "Al35": [2.8, 10.16, 2.02], "Al36": [9.66, 3.79, 7.14], "Al43": [6.3, 3.78, 8.27], "O45": [8.09, 3.33, 7.92], "O48": [5.14, 10.32, 6.59], "O50": [5.32, 2.45, 2.49], "O51": [5.51, 8.54, 2.61], "O54": [1.08, 0.89, 9.16], "O56": [6.11, 3.73, 4.7], "O58": [8.82, 4.12, 5.54], "O60": [1.91, 10.24, 0.57], "O63": [4.77, 7.49, 7.51], "O64": [8.61, 0.6, 9.38], "O65": [9.61, 9.71, 0.68], "O66": [3.39, 9.39, 4.96], "O67": [7.02, 0.61, 1.68], "O71": [5.96, 0.39, 9.09], "O72": [6.3, 5.12, 7.04], "O79": [3.75, 1.66, 9.52], "O82": [4.1, 1.82, 4.98], "O85": [9.98, 7.47, 6.18], "O88": [6.11, 8.37, 10.49], "O89": [4.57, -0.44, 0.9], "O90": [4.04, 0.27, 3.1], "O91": [6.97, 8.44, 5.44], "O93": [1.97, 8.6, 7.26], "O95": [9.87, 1.18, 1.84], "O97": [6.66, 2.98, 9.87], "O98": [3.68, 9.7, 8.91], "O99": [7.09, 8.7, 8.18], "O101": [8.74, 7.27, 10.21], "O104": [5.4, 2.46, 7.3], "O106": [1.37, 7.77, 9.73], "Yb110": [5.21, 1.71, 0.45]}}, {"charge": "−1", "unpaired_electrons": 0, "carriers": "on or beside the defect", "lowest_of_the_charges_tried_at_fermi_levels": "above 4.41 eV", "formation_energy_in_r2scan_ev": 3.28, "correction_included_in_hse06_ev": -0.07, "bonds_of_the_added_Yb": "O at 2.18, O at 2.22, O at 2.39, O at 2.39, O at 2.50, O at 2.53, O at 2.76 Å", "unpaired_electrons_tried_in_either_method": [0], "starts": {"HSE06": 1, "r²SCAN": 10}, "largest_force_ev_per_angstrom": 0.045, "relaxed_positions_of_atoms_that_moved_over_0.15_angstrom": {"Al1": [6.63, 3.54, 3.04], "Al2": [4.75, 0.76, 7.83], "Al4": [3.38, 3.42, 9.59], "Al8": [5.8, -0.49, 2.45], "Al10": [8.22, 2.37, 9.42], "Al11": [4.69, 0.03, 4.83], "Al15": [5.4, 4.87, 0.51], "Al22": [5.97, 6.76, 3.01], "Al23": [2.68, 0.22, 9.65], "Al26": [2.87, 7.85, 8.66], "Al29": [8.34, 1.23, 2.73], "Al32": [5.26, 9.61, 9.77], "Al35": [2.83, 10.12, 1.99], "Al36": [9.68, 3.78, 7.17], "Al43": [6.31, 3.74, 8.27], "O45": [8.12, 3.32, 7.94], "O48": [5.16, 10.22, 6.51], "O50": [5.38, 2.48, 2.58], "O51": [5.51, 8.48, 2.62], "O54": [1.11, 0.89, 9.16], "O56": [6.16, 3.64, 4.78], "O58": [8.85, 4.11, 5.56], "O60": [1.95, 10.26, 0.55], "O61": [8.75, 0.64, 4.33], "O64": [8.61, 0.66, 9.44], "O65": [9.64, 9.73, 0.71], "O67": [7.1, 0.5, 1.74], "O71": [6.15, 0.14, 8.87], "O72": [6.33, 5.1, 7.06], "O73": [6.3, -0.17, 4.16], "O79": [3.82, 1.6, 9.42], "O88": [6.15, 8.28, 10.41], "O89": [4.6, -0.64, 0.87], "O93": [1.9, 8.62, 7.29], "O95": [9.91, 1.18, 1.88], "O97": [6.67, 3.04, 9.88], "O98": [3.72, 9.71, 8.86], "O101": [8.76, 7.26, 10.24], "O106": [1.34, 7.78, 9.73], "Yb110": [5.25, 1.64, 0.52]}}]}